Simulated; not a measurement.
{"formula": "BaCdScF7", "space_group": "Cmcm", "property": "band gap", "method": {"name": "HSE06, without phonons or spin–orbit coupling, but for the values that name the coupling", "program": "dft"}, "notes": ["Coordinates of k are in the reciprocal axes of the conventional cell."], "structure": {"cell": {"a": 5.432, "b": 13.318, "c": 7.601}, "sites": [["Ba", "4c", 0, 0.2963, 0.25], ["Cd", "4a", 0, 0, 0], ["Sc", "4c", 0, 0.6087, 0.25], ["F", "4c", 0, 0.7602, 0.25], ["F", "8g", 0.2397, 0.481, 0.25], ["F", "16h", 0.2499, 0.3643, 0.553]], "relaxed_in": "r²SCAN", "starting_structure": "a guess, made by putting other elements into another crystal's structure, and relaxing or resizing it with learned potentials"}, "values": {"band_gap_eV": 7.16, "gap_type": "indirect", "valence_top_at": "zone-boundary point k = (0, 1, 0)", "conduction_bottom_at": "Γ", "least_direct_gap_eV": 7.24, "least_direct_gap_at": "Γ", "band_gap_with_spin_orbit_eV": 7.16}, "ground_state": {"method": "r²SCAN", "program": "dft", "energy_above_hull_meV_per_atom": 3, "band_gap_eV": 5.74, "magnetic_order": "none"}, "notes_on_the_results": {"notes": ["Spin–orbit coupling doesn't change the gap in r²SCAN on this structure, and so is taken not to change HSE06's."], "on_the_method": {"known_error": "In our tests on 19 halides to which it gave over 6 eV, HSE06 was 2 eV narrower than the measured gap on average."}}, "run_times": {"this_property": ["HSE06 single point (20 atoms, 32 k-points): 25 s on 16 vCPUs (Intel Xeon).", "r²SCAN+SOC single point with band energies (20 atoms, 45 k-points, with a search for the band edges over many further k-points): 16 s on 16 vCPUs (AMD EPYC).", "Together these used 11 vCPU-minutes.", "Of these, the runs added for a study of the band edges with spin–orbit coupling (methods run: r²SCAN+SOC) used 4.3 vCPU-minutes.", "A calculation may also rest on runs that weren't added for it."]}}